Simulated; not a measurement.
{"material": "La(111) on C-ended Ti₃AlC(111) (antiperovskite structure)", "family": "metal films on conducting carbides and nitrides", "design": {"metal": "La(111)", "substrate": "Ti3AlC(111):C"}, "interface": "La(111) on C-ended Ti₃AlC(111) (antiperovskite structure)", "metal_structure": "fcc", "model": "A clean film on a clean face, at 0 K. It is strained to a common cell with at least six of its atoms to a layer, and never to a smaller one or a multiple of that, even where the two lattices match, so it usually meets the face at many different sites. The work of adhesion is the work to part them, or twice the metal's surface energy if that is less. The contact angle follows from it by the Young–Dupré equation.", "method": "r²SCAN+rVV10 with PAW at 450 eV, in the DFT code. The learned potential PET-MAD searched for the face's reconstruction and the film's placing, and DFT relaxed the lowest that it found, with the ceramic's lower half held and the film's outer layers rigid. There is no dipole correction. Each material's crystal and surface energy, and an insulator's band edges, were calculated once beforehand, and aren't among this design's timed runs.", "check_against_measurements": {"summary": "The work of adhesion was compared with published wetting, mostly read at second hand (Samsonov 1980, Xiao 1996, Nicholas 1998, Frage 2002, and others). Nearly all is of liquid drops, whose works were divided by 0.78, the median ratio of the liquids' measured tensions to the calculated surface energies. Only six pairs on these crystals were scored, too few for a verdict. Changes between Ag, Cu, Co and Ni on TiN were 0.89 J/m² off, against 1.68 for predicting none. The one change of substrate was 2.7 J/m² off, against a single doubtful angle for Co on ZrN, so the least change is supported only for a change of metal. On TiN and TiC, Ag, Cu, Co and Sn came out 0.5 to 1.2 J/m² too high. Pairs that reacted in the laboratory or were disputed were left out, though some are allowed here, such as Co on TiC. The angle was not scored, and the height is unchecked. Those six are all on the rock salt structure. Two that were found later, Cu on Mo₂C and Ag on Ti₂SnC, were missed by 0.1 and 0.2 J/m². The second was calculated to wet fully, so its value is just twice silver's surface energy. The other structures are unchecked, as are films of Sb, Bi and compounds.", "properties": {"work of adhesion": {"bar": "missed, with an error in a change of 1.30 J/m² where at most 0.45 was allowed, on 4 independent changes where 8 were needed", "least_change_taken_as_resolved": "1.5 J/m²"}}}, "known_limit": "The work to part is the strained film's, while the metal's surface energy is the unstrained one. The contact angle, the cap on the work of adhesion and any interface energy therefore mix the two, and may be biased where the strain changes the film's area by over 5%, as it does in this cell. The size of that bias wasn't calculated.", "warnings": ["This face's ending names its highest atoms, or an ionic crystal's highest cation, which needn't make up its whole outer plane."], "caution": "Some of these results are doubtful; see the notes after them.", "work_of_adhesion_J_per_m2": 1.7, "work_to_part_J_per_m2": 2.95, "work_to_part_before_sides_relax_J_per_m2": 3.46, "work_to_part_by_PET_MAD_J_per_m2": 2.79, "given_back_as_sides_relax_J_per_m2": {"film": 0.18, "ceramic": 0.33}, "contact_angle_degrees": 0, "metal_surface_energy_J_per_m2": 0.85, "ceramic_surface_energy_mean_of_both_faces_J_per_m2": 2.89, "first_layer_above_highest_ceramic_atom_angstrom": 1.59, "first_layer_to_nearest_ceramic_atom": {"La–Ti": {"least_angstrom": 2.99, "mean_angstrom": 3.19, "film_atoms": 7, "film_atoms_near_the_least": 6, "near_means_within_angstrom": 0.35}, "La–Al": {"least_angstrom": 2.95, "mean_angstrom": 3.51, "film_atoms": 7, "film_atoms_near_the_least": 1, "near_means_within_angstrom": 0.35}, "La–C": {"least_angstrom": 2.45, "mean_angstrom": 2.66, "film_atoms": 7, "film_atoms_near_the_least": 6, "near_means_within_angstrom": 0.35}}, "in_the_top_angstrom_of_a_cell_of_the_bare_face": "1 C and 3 Ti", "area_angstrom2": 89.9, "film_principal_strains": [0.0414, 0.0414], "angle_as_laid_between_film_shortest_in_plane_bond_and_face_shortest_repeat_degrees": 10.9, "k_mesh": [3, 3, 1], "crystals": ["Ti₃AlC is indexed in Pm-3m, with a = 4.160 Å, as DFT relaxed it. It started from the Materials Project's entry mp-3271, which PET-MAD relaxed first."], "structure_relaxed_by_PET_MAD": {"cell_angstrom": [[-0.0, 10.191, 0.0], [-8.826, -5.095, 0.0], [0.0, 0.0, 30.073]], "elements": ["Ti", "Ti", "Ti", "Ti", "Ti", "Ti", "Ti", "Ti", "Ti", "Al", "Al", "Al", "C", "C", "C", "Ti", "Ti", "Ti", "Ti", "Ti", "Ti", "Ti", "Ti", "Ti", "Al", "Al", "Al", "C", "C", "C", "Ti", "Ti", "Ti", "Ti", "Ti", "Ti", "Ti", "Ti", "Ti", "Al", "Al", "Al", "C", "C", "C", "Ti", "Ti", "Ti", "Ti", "Ti", "Ti", "Ti", "Ti", "Ti", "Al", "Al", "Al", "C", "C", "C", "La", "La", "La", "La", "La", "La", "La", "La", "La", "La", "La", "La", "La", "La", "La", "La", "La", "La", "La", "La", "La", "La", "La", "La", "La", "La", "La", "La"], "positions_angstrom": [[-7.341, -0.841, 5.651], [-4.399, 4.254, 5.651], [-1.457, -0.841, 5.651], [-0.001, 1.68, 5.652], [-5.885, 1.68, 5.652], [-2.943, 6.775, 5.652], [-1.488, 4.254, 5.651], [-7.371, 4.254, 5.651], [-4.43, -0.841, 5.651], [-2.943, 1.698, 5.5], [-0.001, 6.793, 5.5], [-5.885, -3.398, 5.5], [-0.001, 3.397, 6.771], [-5.884, 3.397, 6.771], [-2.942, -1.698, 6.771], [-1.468, 2.549, 7.993], [-7.352, 2.549, 7.993], [-4.41, 7.644, 7.993], [-2.941, -0.003, 7.992], [-8.825, -0.003, 7.992], [-5.883, 5.093, 7.992], [-4.415, 2.549, 7.992], [-1.473, 7.644, 7.992], [-7.356, -2.546, 7.992], [-5.884, -0.001, 7.977], [-2.942, 5.095, 7.977], [-0.0, 10.19, 7.977], [-2.942, 1.698, 9.193], [-0.0, 6.794, 9.193], [-5.884, -3.397, 9.193], [-4.494, 0.828, 10.32], [-1.456, 5.988, 10.434], [-7.318, -4.298, 10.414], [-2.914, 3.468, 10.315], [0.038, 8.452, 10.449], [-5.941, -1.71, 10.416], [-1.418, 0.784, 10.322], [-7.405, 0.831, 10.434], [-4.394, 5.997, 10.406], [-0.014, 3.392, 10.394], [-5.874, 3.385, 10.396], [-2.936, -1.681, 10.388], [-5.966, -0.014, 11.645], [-2.923, 5.166, 11.631], [0.053, -0.056, 11.652], [-7.389, -0.874, 12.981], [-4.399, 4.206, 12.704], [-1.472, -0.807, 12.85], [-0.047, 1.708, 12.723], [-5.847, 1.681, 12.849], [-2.948, 6.822, 12.954], [-1.506, 4.221, 12.82], [-7.305, 4.244, 12.984], [-4.39, -0.818, 12.709], [-2.938, 1.685, 12.37], [0.002, 6.804, 12.946], [-5.894, -3.387, 12.838], [-0.161, 3.258, 14.067], [-5.653, 3.352, 14.07], [-3.015, 8.638, 14.021], [-11.848, 7.094, 15.273], [-10.292, 3.263, 15.92], [-9.433, 10.016, 15.873], [-13.976, 3.858, 15.62], [-13.42, 10.324, 15.621], [-16.831, 1.425, 15.654], [-15.763, 7.347, 15.893], [-11.691, 9.119, 18.724], [-10.396, 5.748, 18.638], [-9.025, 12.088, 18.995], [-13.95, 6.241, 18.712], [-12.854, 2.501, 18.661], [-16.462, 3.457, 18.713], [-15.526, 9.922, 18.731], [-10.756, 13.598, 21.553], [-9.495, 9.958, 21.553], [-8.234, 6.318, 21.553], [-13.277, 10.686, 21.553], [-12.017, 7.046, 21.553], [-15.799, 7.774, 21.553], [-14.538, 4.135, 21.553], [-11.596, 9.23, 24.572], [-10.336, 5.59, 24.572], [-9.075, 12.142, 24.572], [-14.118, 6.318, 24.572], [-12.857, 12.87, 24.572], [-16.64, 3.407, 24.572], [-15.379, 9.958, 24.572]]}, "structure_relaxed_by_DFT": {"cell_angstrom": [[-0.0, 10.191, 0.0], [-8.826, -5.095, 0.0], [0.0, 0.0, 30.073]], "elements": ["Ti", "Ti", "Ti", "Ti", "Ti", "Ti", "Ti", "Ti", "Ti", "Al", "Al", "Al", "C", "C", "C", "Ti", "Ti", "Ti", "Ti", "Ti", "Ti", "Ti", "Ti", "Ti", "Al", "Al", "Al", "C", "C", "C", "Ti", "Ti", "Ti", "Ti", "Ti", "Ti", "Ti", "Ti", "Ti", "Al", "Al", "Al", "C", "C", "C", "Ti", "Ti", "Ti", "Ti", "Ti", "Ti", "Ti", "Ti", "Ti", "Al", "Al", "Al", "C", "C", "C", "La", "La", "La", "La", "La", "La", "La", "La", "La", "La", "La", "La", "La", "La", "La", "La", "La", "La", "La", "La", "La", "La", "La", "La", "La", "La", "La", "La"], "positions_angstrom": [[-7.341, -0.841, 5.651], [-4.399, 4.254, 5.651], [-1.457, -0.841, 5.651], [-0.001, 1.68, 5.652], [-5.885, 1.68, 5.652], [-2.943, 6.775, 5.652], [-1.488, 4.254, 5.651], [-7.371, 4.254, 5.651], [-4.43, -0.841, 5.651], [-2.943, 1.698, 5.5], [-0.001, 6.793, 5.5], [-5.885, -3.398, 5.5], [-0.001, 3.397, 6.771], [-5.884, 3.397, 6.771], [-2.942, -1.698, 6.771], [-1.468, 2.549, 7.993], [-7.352, 2.549, 7.993], [-4.41, 7.644, 7.993], [-2.941, -0.003, 7.992], [-8.825, -0.003, 7.992], [-5.883, 5.093, 7.992], [-4.415, 2.549, 7.992], [-1.473, 7.644, 7.992], [-7.356, -2.546, 7.992], [-5.884, -0.001, 7.977], [-2.942, 5.095, 7.977], [0.0, 10.19, 7.977], [-2.942, 1.698, 9.193], [0.0, 6.794, 9.193], [-5.884, -3.397, 9.193], [-4.465, 0.827, 10.332], [-1.462, 5.968, 10.409], [-7.342, -4.273, 10.406], [-2.924, 3.45, 10.327], [0.02, 8.475, 10.423], [-5.911, -1.694, 10.397], [-1.42, 0.808, 10.335], [-7.378, 0.842, 10.406], [-4.394, 5.97, 10.388], [-0.002, 3.392, 10.406], [-5.88, 3.393, 10.412], [-2.941, -1.692, 10.407], [-5.953, 0.002, 11.638], [-2.919, 5.154, 11.627], [0.047, -0.057, 11.663], [-7.376, -0.861, 12.938], [-4.372, 4.214, 12.745], [-1.502, -0.798, 12.845], [-0.07, 1.682, 12.771], [-5.843, 1.694, 12.85], [-2.954, 6.811, 12.923], [-1.511, 4.214, 12.826], [-7.31, 4.264, 12.977], [-4.43, -0.81, 12.768], [-2.938, 1.683, 12.444], [0.001, 6.807, 12.895], [-5.904, -3.385, 12.792], [-0.067, 3.301, 14.048], [-5.664, 3.371, 14.099], [-3.039, 8.564, 14.032], [-12.049, 7.084, 15.366], [-10.314, 3.48, 15.932], [-9.574, 10.032, 15.803], [-14.124, 3.908, 15.607], [-13.377, 10.488, 15.55], [-16.923, 1.386, 15.675], [-15.714, 7.331, 15.893], [-11.737, 9.109, 18.633], [-10.269, 5.774, 18.695], [-9.008, 12.082, 18.676], [-13.84, 6.061, 18.696], [-12.802, 2.558, 18.662], [-16.52, 3.42, 18.635], [-15.348, 9.925, 18.624], [-10.75, 13.59, 21.648], [-9.489, 9.95, 21.648], [-8.228, 6.31, 21.648], [-13.271, 10.678, 21.648], [-12.01, 7.038, 21.648], [-15.793, 7.766, 21.648], [-14.532, 4.127, 21.648], [-11.59, 9.222, 24.668], [-10.329, 5.582, 24.668], [-9.069, 12.134, 24.668], [-14.112, 6.31, 24.668], [-12.851, 12.862, 24.668], [-16.633, 3.399, 24.668], [-15.372, 9.95, 24.668]]}, "work_of_adhesion_is_capped": "The calculated work to part is larger than the metal's own work of cohesion, so the work of adhesion is the latter. The work to part is the interface's, and a margin of under about 0.1 J/m² doesn't settle which would break first.", "notes_on_the_results": {"warnings": ["The ceramic's top, from which the height is taken, is at its highest C, and 0.29 Å above the bare face's. Of the atoms in its outer 1 Å, 3 of 3 C have risen by 0.22 to 0.29 Å, 1 of 9 Ti has risen by 0.11 Å, 1 of 1 Al has risen by 0.17 Å and 1 of 9 Ti has sunk by 0.11 Å. The rest have kept their heights within 0.1 Å.", "Relaxed from where they part, the two sides would give 3.03 J/m². The work to part is less, since a side lies lower when it's relaxed as it was first made."]}, "run_times": ["search of a film's placings with PET-MAD (88 atoms): 116 s on 16 vCPUs (AMD EPYC).", "r²SCAN+rVV10 relaxation of a slab, 5 runs (28 to 88 atoms): 44 to 429 s each on 16 vCPUs (AMD EPYC, Intel Xeon)."]}